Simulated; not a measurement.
{"material": "amorphous W₆₉Y₃₁", "family": "amorphous metals", "design": {"base": "W", "second": "Y", "second_percent": 31, "third": null, "third_percent": 0, "fourth": null, "fourth_percent": 0}, "nominal_atomic_percent": {"W": 69.0, "Y": 31.0}, "method": "One cell of this glass, which learned potentials quenched from the melt and DFT then relaxed. One cell's values scatter about the glass's. So fast a quench leaves more disorder than a real glass has, and the composition may really crystallise or unmix. VASP then calculated the cells in r²SCAN at one k-point, without spin. A cell counts as relaxed if no force is over 0.15 eV/Å. A learned potential proposes how the ions follow a strain, and directions in which it slides are pinned. That can leave one cell's modulus a fifth too high. The moduli are Voigt's averages, an upper bound. Neighbours are counted within the mean of their solid-angle shells, and their means are over the atoms. The mean bond length is over all those pairs. The check against measurements used each kind of bond's median instead, and not this mean. The formation energy is from the elements' crystals and molecules, whose runs had their own cutoff and k-meshes, with no correction.", "check_against_measurements": {"summary": "Against measurements on amorphous metals, this method's mean error, and its root-mean-square error in a change, were: density 3% high and 9% (31 cases); Young's modulus 9% low and 17% (58 cases, and 2 with no value). Over amorphous materials of all sorts, they were 1% high and 2% for 50 bond lengths, and 1% high and 13% for 53 coordination numbers. No formation energy or thermal conductivity was compared. Magnetisations were compared almost only for alloys rich in Fe, Co and Ni. The spins start parallel, so a dilute alloy can keep a moment here and really be no ferromagnet, as Co₄₅Y₅₅ did, with 0.12 T.", "properties": {"density": {"bar": "missed, with an error in a change of 9%, against a bar of 5.5% and 80% for predicting no change", "least_change_taken_as_resolved": "10%"}, "Young's modulus": {"bar": "missed, with an error in a change of 17% (20% among films), against a bar of 11% and 81% for predicting no change", "least_change_taken_as_resolved": "22%"}}}, "atoms_in_the_cell": {"W": 71, "Y": 32}, "density_g_per_cm3": 12.171, "youngs_modulus_gpa": null, "mean_coordination": 12.388, "mean_bond_length_angstrom": 3.125, "formation_energy_ev_per_atom": 0.444, "bulk_modulus_gpa": null, "shear_modulus_gpa": null, "failures": [], "structure_from_the_learned_potential": {"cubic_cell_side_angstrom": 12.98, "positions_angstrom": {"W": [[11.766, 8.8, 8.165], [1.103, 8.512, 6.527], [8.141, 6.582, 9.801], [3.402, 6.316, 10.744], [2.515, 6.066, 7.77], [11.157, 6.836, 10.252], [11.186, 1.564, 0.376], [0.079, 8.102, 4.008], [9.62, 10.615, 11.659], [2.986, 4.581, 5.042], [4.797, 4.166, 11.672], [2.647, 3.918, 9.594], [10.216, 2.863, 11.096], [9.469, 8.055, 11.985], [10.112, 4.574, 9.235], [5.422, 1.466, 7.174], [12.182, 2.334, 2.715], [9.938, 3.85, 1.125], [4.146, 5.479, 0.865], [4.099, 12.507, 6.341], [1.743, 8.493, 11.636], [9.39, 9.106, 9.225], [4.023, 3.647, 7.248], [0.991, 0.523, 3.515], [3.104, 7.426, 5.083], [7.955, 1.612, 9.817], [10.834, 10.192, 1.048], [2.674, 1.673, 5.253], [8.483, 1.984, 12.827], [1.578, 8.499, 9.081], [11.483, 11.374, 9.693], [0.481, 3.06, 4.817], [9.473, 12.405, 0.863], [5.298, 5.666, 9.12], [4.132, 8.106, 7.379], [0.766, 6.328, 10.621], [7.496, 12.43, 11.853], [9.336, 5.322, 11.969], [6.928, 7.393, 7.602], [7.352, 4.07, 10.73], [0.708, 5.827, 5.436], [12.518, 10.687, 3.388], [2.254, 3.83, 12.149], [11.786, 12.744, 2.151], [2.115, 9.467, 3.646], [10.164, 11.155, 7.36], [12.017, 11.9, 12.402], [12.113, 9.21, 11.126], [9.727, 6.606, 7.716], [0.269, 11.158, 7.781], [6.696, 6.992, 2.169], [5.233, 2.737, 9.417], [12.809, 4.06, 9.447], [12.622, 6.225, 8.013], [9.184, 8.809, 6.435], [2.919, 10.552, 7.986], [1.481, 11.579, 5.517], [6.01, 1.704, 11.89], [7.396, 9.951, 10.699], [4.796, 5.8, 3.442], [1.135, 3.684, 7.152], [3.741, 10.158, 5.543], [8.653, 12.026, 9.314], [11.363, 7.182, 5.778], [2.097, 6.742, 2.834], [11.778, 9.996, 5.674], [10.097, 0.282, 11.182], [3.419, 1.68, 11.228], [1.856, 6.358, 0.293], [5.174, 5.891, 6.177], [9.059, 6.562, 1.275]], "Y": [[9.874, 8.43, 3.403], [4.126, 8.51, 1.412], [6.276, 12.351, 4.527], [5.571, 2.943, 4.577], [1.794, 3.884, 2.318], [6.916, 4.229, 1.175], [6.18, 8.568, 4.624], [1.071, 10.317, 0.943], [3.496, 12.122, 3.081], [6.666, 10.453, 7.436], [4.53, 11.797, 12.561], [0.167, 1.403, 10.708], [6.742, 0.333, 1.613], [8.249, 0.745, 6.734], [9.47, 11.44, 4.09], [6.407, 6.869, 12.131], [10.91, 1.329, 8.435], [5.365, 12.587, 9.504], [8.153, 5.891, 4.663], [4.663, 8.985, 10.148], [12.003, 0.295, 5.555], [11.006, 4.055, 6.266], [4.205, 2.297, 1.306], [11.692, 5.327, 3.143], [1.702, 11.384, 10.618], [2.249, 0.968, 8.138], [7.406, 4.106, 7.574], [12.093, 7.464, 0.635], [9.331, 1.859, 3.222], [12.363, 4.325, 12.552], [7.556, 9.83, 1.001], [1.325, 0.849, 0.521]]}}, "structure_relaxed_by_dft": {"cubic_cell_side_angstrom": 12.944, "positions_angstrom": {"W": [[11.724, 8.849, 8.13], [1.134, 8.487, 6.431], [8.052, 6.634, 9.751], [3.424, 6.295, 10.982], [2.546, 6.022, 7.758], [11.121, 6.961, 10.176], [11.126, 1.568, 0.333], [0.055, 8.112, 3.983], [9.632, 10.61, 11.622], [2.965, 4.422, 4.932], [4.734, 4.14, 11.734], [2.561, 3.986, 9.604], [10.053, 2.866, 11.03], [9.447, 8.04, 11.937], [10.104, 4.671, 9.242], [5.295, 1.494, 7.266], [12.115, 2.385, 2.619], [9.867, 3.84, 1.062], [4.113, 5.556, 0.922], [4.288, 12.415, 6.19], [1.791, 8.413, 11.551], [9.34, 9.116, 9.189], [3.91, 3.655, 7.237], [1.024, 0.563, 3.494], [3.154, 7.326, 5.068], [7.775, 1.603, 9.836], [10.923, 10.25, 1.084], [2.692, 1.575, 5.286], [8.43, 1.92, 12.794], [1.562, 8.493, 8.981], [11.417, 11.416, 9.525], [0.53, 3.07, 4.701], [9.447, 12.375, 0.901], [5.182, 5.664, 9.158], [4.128, 8.083, 7.341], [0.722, 6.35, 10.549], [7.449, 12.381, 11.853], [9.277, 5.39, 11.795], [6.858, 7.325, 7.634], [7.211, 4.09, 10.709], [0.744, 5.822, 5.477], [12.751, 10.83, 3.447], [2.203, 3.803, 12.139], [11.766, 12.745, 2.118], [2.092, 9.435, 3.585], [10.149, 11.238, 7.277], [11.968, 11.847, 12.312], [12.121, 9.29, 11.066], [9.615, 6.636, 7.64], [0.395, 11.09, 7.799], [6.707, 6.966, 2.215], [5.091, 2.739, 9.465], [12.759, 4.125, 9.364], [12.57, 6.272, 7.922], [9.212, 8.889, 6.48], [2.999, 10.473, 7.941], [1.646, 11.651, 5.471], [5.934, 1.678, 11.921], [7.357, 9.947, 10.752], [4.802, 5.687, 3.481], [1.067, 3.613, 7.083], [3.803, 10.108, 5.433], [8.547, 11.962, 9.274], [11.321, 7.217, 5.752], [2.126, 6.775, 2.804], [11.909, 10.016, 5.704], [9.996, 0.275, 11.107], [3.379, 1.652, 11.223], [1.79, 6.403, 0.287], [5.155, 5.766, 6.172], [9.024, 6.377, 1.307]], "Y": [[9.802, 8.404, 3.374], [4.303, 8.626, 1.636], [6.383, 11.566, 4.184], [5.639, 2.659, 4.622], [1.656, 3.987, 2.174], [6.853, 4.154, 1.231], [6.291, 8.343, 4.827], [1.156, 10.252, 0.833], [3.489, 12.12, 2.967], [6.584, 10.388, 7.45], [4.645, 11.671, 12.635], [0.066, 1.405, 10.574], [6.776, 0.448, 1.777], [7.982, 0.578, 6.563], [9.649, 11.535, 4.099], [6.362, 6.9, 12.173], [10.562, 1.387, 8.34], [5.3, 12.502, 9.527], [8.13, 5.669, 4.613], [4.683, 8.903, 10.115], [12.178, 0.436, 5.735], [10.946, 4.044, 6.206], [4.142, 2.375, 1.512], [11.593, 5.354, 3.152], [1.782, 11.36, 10.605], [2.328, 0.93, 8.172], [7.392, 3.983, 7.565], [12.049, 7.452, 0.565], [9.327, 1.952, 3.33], [12.267, 4.35, 12.409], [7.615, 9.81, 1.029], [1.31, 0.874, 0.465]]}}, "notes_on_the_results": {"why_null": "Values of youngs_modulus_gpa, bulk_modulus_gpa and shear_modulus_gpa that aren't known to be sound are left out."}, "run_times": ["melt and quench on the learned potential PET-MAD-S 1.6, 6 runs (97 to 103 atoms): 4,316 to 4,996 s each on 4 vCPUs (Intel Xeon).", "r²SCAN relaxation in VASP, 6 runs (97 to 103 atoms): 1,431 to 3,894 s each on 16 vCPUs (AMD EPYC, Intel Xeon).", "r²SCAN elastic constants in VASP, 6 runs (97 to 103 atoms): 1,515 to 4,755 s each on 16 vCPUs (AMD EPYC, Intel Xeon)."]}